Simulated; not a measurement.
{"formula": "Sr2Fe3O3Se2", "space_group": "Pbam", "property": "vacancy", "of": {"defect": "Sr vacancy", "charge": 0}, "method": {"name": "r²SCAN supercell, relaxed in a fixed cell", "program": "dft", "known_error": "In 25 pure metals the vacancy's energy was 0.3 eV from the measured one on average and up to 1.1 eV off, and five vacancies other than O's in compounds with a gap were 0.2 to 1.1 eV too low; no alloy or metallic compound was checked, and of magnetic compounds only two oxides, whose O vacancies were 0.3 and 0.9 eV too high."}, "notes": ["It is in an antiferromagnetic supercell of 120 atoms that repeats every 12.9 Å.", "In the compound the chemical potential of Sr is at most its element's, and wherever it is lower, the vacancy costs less by as much.", "Only the neutral defect was calculated, though in a crystal with a gap a charged one may cost less.", "The remaining notes are on the crystal's structure and ground state.", "r²SCAN can choose the wrong magnetic order, or give one to a crystal that really has none.", "r²SCAN puts the magnetic metals Cr, Fe and Co too low in energy beside many of their compounds, so this crystal's energy above the hull may be too high."], "caution": "Some of these results are doubtful; see the notes after them.", "values": {"formation_energy_with_its_atom_put_in_its_element_eV": 3.93, "the_same_with_no_atom_moved_eV": 5.08, "element_as": "fcc Sr (space group Fm-3m, ferromagnetic in r²SCAN, unlike the real metal; the moments lower that metal by about 8 meV per Sr atom)", "change_of_net_moment_muB": 0.0}, "structure": {"cell": {"a": 7.81, "b": 10.266, "c": 3.947}, "sites": [["Sr", "4g", 0.0914, 0.3493, 0], ["Fe", "2a", 0, 0, 0], ["Fe", "4h", 0.2435, 0.5868, 0.5], ["O", "2d", 0, 0.5, 0.5], ["O", "4g", 0.2329, 0.0824, 0], ["Se", "4h", 0.0988, 0.8348, 0.5]], "relaxed_in": "r²SCAN", "starting_structure": "a calculated one from the Open Quantum Materials Database"}, "ground_state": {"method": "r²SCAN", "program": "dft", "energy_above_hull_meV_per_atom": 101, "magnetic_order": "antiferromagnetic"}, "notes_on_the_results": {"notes": ["A magnetic order or a slight distortion makes its Sr atoms unlike, and this is the cheapest that was calculated.", "Relaxing moves the nearest atoms: 5 O by up to 0.16 Å outwards; 2 Se by 0.07 Å inwards.", "The crystal's gap in r²SCAN is 0.91 eV, and the vacancy leaves 2.0 empty states in it, about 0.5 eV above the valence band, and 2.0 empty states about 0.1 eV above the valence band. Further empty levels lie down to about 0.2 eV under the conduction band.", "Many real oxides, nitrides and halides trap a hole on one or two anions beside a cation's vacancy, and a functional without exact exchange tends to spread it. So such a vacancy's empty levels may lie much deeper in the gap, and nothing here shows that it is a shallow acceptor.", "A learned potential (PET-OMat) gave DFT its first guesses, and found no other low minimum by pushing the atoms around this vacancy. From the undistorted crystal, DFT reached the same energy. Eight further starting structures for DFT had a new bond between two of the vacancy's anions. Those gave no clearly lower form. Also relaxed: another Sr, 0.04 eV higher (its largest move is Fe's 0.28 Å).", "The remaining notes are on the crystal's structure and ground state.", "In its magnetic order, a distortion shifts atoms by up to 0.04 Å, which is averaged out in the structure that is given.", "Without a U, the gap in r²SCAN of a compound with moments on an open d shell can be several times too narrow."]}, "run_times": {"this_property": ["The learned potential PET-OMat, relaxations of a supercell with a vacancy (119 atoms, 2 defect positions): 77 s on 16 vCPUs (AMD EPYC).", "r²SCAN relaxation in a fixed cell, 12 runs (6 k-points, spin-polarised): from 4.2 min (120 atoms, 6 steps) to 26 min (119 atoms, 14 steps) on 16 vCPUs (Intel Xeon), summing to 3.1 h.", "r²SCAN single point, 17 runs (spin-polarised): from 27 s (40 atoms, 18 k-points) to 24 min (119 atoms, 3×3×3 k-mesh) on 16 vCPUs (Intel Xeon), summing to 1.8 h.", "Together these used 78 vCPU-hours.", "Its runs, timed or not, include those on the perfect crystal, but not any shared ones behind its element's energy."]}}